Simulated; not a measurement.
{"formula": "MnPd2O6", "space_group": "Pnnm", "property": "magnetic ordering temperature, exchange couplings and magnons", "method": {"name": "r²SCAN fit to collinear orders' energies, with a classical Monte Carlo", "program": "The DFT code and UppASD 6.0.2", "known_error": "On insulators in our tests, it came within a quarter of the measured ordering temperature for 8 of 17, and was mostly too high."}, "notes": ["These values belong to the calculated collinear order, which may well not be the real one, and another order would have others.", "The couplings are from the energies of collinear orders, with the relaxed crystal held. 13 runs were made, in cells of up to 72 atoms. The k-meshes have 30 to 60 points.", "The model leaves out anisotropy, which can hold a collinear order against a small gain.", "The Curie–Weiss temperature is much rougher than an ordering temperature, and can have the wrong sign where couplings compete.", "A coupling's neighbours are the number of such pairs that an atom of its first site has, on average.", "With the same couplings, quantum spins S would have mean-field and Curie–Weiss temperatures (S + 1)/S times as large as these classical ones.", "For Cr, Mn, Fe and Ni, r²SCAN's couplings are about 1.2 to 2.2 times too strong (judging by Alaei et al., arXiv:2504.15764). Classical spins order too low, which partly hides that in the temperature.", "The remaining notes are on the crystal's structure and ground state.", "r²SCAN can choose the wrong magnetic order, or give one to a crystal that really has none."], "caution": "Some of these results are doubtful; see the notes after them.", "structure": {"cell": {"a": 4.383, "b": 4.546, "c": 9.039}, "sites": [["Mn", "2a", 0, 0, 0], ["Pd", "4e", 0, 0, 0.333], ["O", "4g", 0.26, 0.3357, 0], ["O", "8h", 0.2276, 0.8468, 0.1595]], "relaxed_in": "r²SCAN", "starting_structure": "a calculated one from the Alexandria database"}, "values": {"neel_temperature_K": null, "mean_field_temperature_K": null, "curie_weiss_temperature_K": -9.6, "model_keeps_the_order": false, "magnon_bandwidth_meV": null, "mean_spins_with_what_they_induce_μB": {"Mn": 3.0}, "chief_couplings": [{"pair": "Mn–Mn", "distance_Å": 4.38, "neighbours": 2, "spins": "opposed", "J_meV": -4.76}, {"pair": "Mn–Mn", "distance_Å": 4.55, "neighbours": 2, "spins": "parallel", "J_meV": 0.32}, {"pair": "Mn–Mn", "distance_Å": 5.51, "neighbours": 8, "spins": "half opposed", "J_meV": 0.67}, {"pair": "Mn–Mn", "distance_Å": 6.32, "neighbours": 2, "spins": "opposed", "J_meV": 1.11}, {"pair": "Mn–Mn", "distance_Å": 8.3, "neighbours": 8, "spins": "half opposed", "J_meV": -0.1}, {"pair": "Mn–Mn", "distance_Å": 8.77, "neighbours": 2, "spins": "parallel", "J_meV": -0.19}]}, "ground_state": {"method": "r²SCAN", "program": "dft", "energy_above_hull_meV_per_atom": 22, "magnetic_order": "antiferromagnetic"}, "notes_on_the_results": {"notes": ["They are fitted to E = −Σ J e·e over pairs of unit vectors, so a positive J favours parallel spins. There are 6 couplings, out to 8.8 Å, which take in those of longer bonds. The fit has no separate term for 2 bonds within that reach, the shortest at 6.32 Å, so their couplings are either missing or taken in by others. The fit misses the energies by 0.09 meV per spin, where those energies span 12 meV per spin. One of the orders lies 1.6 meV per spin below the calculated order.", "All of one atom's couplings add up to: Mn +7.55 meV. In such a sum each counts as positive where it favours this order. In the model, parallel spins lie 5.0 meV per spin above this order, with the structure held.", "Cooled in UppASD, the model ends in a spiral or canted state, 1.6 meV per spin below this order. That gain is 29.5% of the cooled state's energy. In that state the Mn–Mn pairs at 5.51 Å that are opposed in this order have a mean cosine of 0.00, and the Mn–Mn pairs at 6.32 Å that are opposed in this order have a mean cosine of +1.00.", "In a classical Monte Carlo (UppASD) the cooled state orders at 12 K, against 41 K in mean field. Since that state isn't the collinear order that was calculated, neither of its temperatures is given as a value. In one direction its order has next to no stiffness, since its layers or chains are hardly coupled or since couplings cancel, and a lone layer or chain of such spins never quite orders. So the Monte Carlo's figure is only an estimate: the temperature at which the order spreads across the finite sample that was simulated, or across one of its layers. Whether and where the real crystal orders would depend on its anisotropy and on quantum fluctuations, which are left out.", "The remaining notes are on the crystal's structure and ground state.", "The crystal's relaxation began in space group P4_2/mnm with 18 atoms in the primitive cell, and didn't keep that symmetry.", "Without a U, the gap in r²SCAN of a compound with moments on an open d shell can be several times too narrow."]}, "run_times": {"this_property": ["r²SCAN single point, 13 runs (spin-polarised): from 32 s (36 atoms, 60 k-points) to 2.2 min (72 atoms, 36 k-points) on 16 vCPUs (Intel Xeon), summing to 18 min.", "UppASD, classical Heisenberg Monte Carlo temperature scan with the model's ground state (4 spins and 48 couplings per cell, supercells of some thousands of spins): 3.5 min on 16 vCPUs (AMD EPYC).", "Together these used 5.7 vCPU-hours."]}}